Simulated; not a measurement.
{"formula": "Ce6NbO12", "space_group": "R-3", "property": "magnetic ground state among collinear orders", "method": {"name": "r²SCAN+U (U = 1 eV on Ce)", "program": "dft", "known_error": "On oxides and halides of Ce and uranium we have tested it on only two measured magnets, which are too few to give its error."}, "notes": ["The moments are spins alone, and a site's is that within a sphere whose radius is about 0.4 of its atom's shortest bond.", "The polarisation is averaged over about 0.1 eV.", "The electrons with a U may settle in several states, and this is the lowest that a search found in this cell. The moment on Ce is the spin alone, without the orbital moment, which opposes the spin and is usually larger."], "caution": "Some of these results are doubtful; see the notes after them.", "values": {"magnetic_order": "ferromagnetic", "kind_of_order_is_decided_in_this_method": false, "net_moment_μB_per_formula_unit": 5.0, "magnetisation_T": 0.2, "site_moments_μB": {"Ce": 0.78}, "spin_polarisation_at_fermi_level_percent": 100, "whole_band_gap_of_the_insulating_spin_eV": 4.1, "list_of_orders": [{"order": "parallel spins", "energy_meV_per_magnetic_atom": 0}, {"order": "spins opposed in none of the Ce–Ce pairs at 3.71 Å, 1/3 at 3.77 Å and 4/9 at 3.81 Å", "energy_meV_per_magnetic_atom": 1.3}, {"order": "spins opposed in 2/3 of the Ce–Ce pairs at 3.71 Å, 1/3 at 3.77 Å and 2/9 at 3.81 Å", "energy_meV_per_magnetic_atom": 1.7}, {"order": "spins opposed in 1/3 of the Ce–Ce pairs at 3.71 Å, 1/3 at 3.77 Å and 1/3 at 3.81 Å", "energy_meV_per_magnetic_atom": 1.7}, {"order": "spins opposed in all of the Ce–Ce pairs at 3.71 Å, all at 3.77 Å and 1/3 at 3.81 Å", "energy_meV_per_magnetic_atom": 2.3}]}, "structure": {"cell": {"a": 10.164, "c": 9.72}, "sites": [["Ce", "18f", 0.0485, 0.2569, 0.6524], ["Nb", "3a", 0, 0, 0], ["O", "18f", 0.0357, 0.2251, 0.402], ["O", "18f", 0.0398, 0.1862, 0.8919]], "relaxed_in": "r²SCAN+U (U = 1 eV on Ce)", "starting_structure": "a calculated one from the Alexandria database"}, "ground_state": {"method": "r²SCAN+U", "program": "dft", "energy_above_hull_meV_per_atom": 0}, "notes_on_the_results": {"notes": ["By their coarse meshes of k-points, the list's energies can be several meV off.", "One compound that might be among its lowest competing phases, Ce₁₆O₂₇ (from the Materials Project, space group P1, with 86 atoms in its primitive cell), went uncalculated, so the energy above the hull may be too low.", "The magnetic order is undecided, since the lowest states are too close to rank with confidence. One of them has opposed spins and no net moment, and the values are for another.", "This is the lowest state found from 14 collinear starts. The list's distances and energies, per Ce, are from rougher runs with fewer k-points, on the structure relaxed from parallel spins. With the full k-points, and relaxed only where that promised a gain, the best other state lies 1.4 meV per Ce higher. The list leaves out further states, from +2.1 up.", "The ground state's Fermi level lies less than 0.1 eV below a gap of about 1.2 eV, with 1 hole between them for every 19 atoms. It is a half-metal, with its gap in the minority spin.", "The crystal comes out as a metal with its U, which suits insulators: a U favours moments, and an order of charges or orbitals that would open a gap can be missed."]}}